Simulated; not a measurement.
{"formula": "GdY3Fe4O12", "space_group": "Pm", "property": "magnetic ordering temperature, exchange couplings and magnons", "method": {"name": "r²SCAN linear response, with a classical Monte Carlo", "program": "The DFT code and UppASD 6.0.2"}, "notes": ["These values belong to the calculated collinear order, which may well not be the real one, and another order would have others.", "The spins are turned slightly, with all the electrons free to relax, and the energy is mapped on E = −Σ J e·e over pairs of unit vectors, so a positive J favours parallel spins.", "The response leaves out the U with which the crystal was relaxed.", "The Curie–Weiss temperature is much rougher than an ordering temperature, and can have the wrong sign where couplings compete.", "A coupling's neighbours are the number of such pairs that an atom of its first site has, on average.", "An element's sites are numbered as they come in the structure.", "The remaining notes are on the crystal's structure and ground state.", "In our tests on oxides, the gap in r²SCAN with a U missed measured ones by 0.5 eV on average, and was about as often too wide as too narrow.", "r²SCAN+U can choose the wrong magnetic order, or give one to a crystal that really has none."], "caution": "Some of these results are doubtful; see the notes after them.", "structure": {"cell": {"a": 5.3, "b": 7.642, "c": 5.607, "beta": 89.97}, "sites": [["Gd", "1a", 0.0004, 0, 0.0009], ["Y", "1a", 0.4636, 0, 0.4986], ["Y", "1b", 0.5011, 0.5, 0.6341], ["Y", "1b", 0.964, 0.5, 0.1358], ["Fe", "2c", 0.4824, 0.2512, 0.0666], ["Fe", "2c", 0.9831, 0.2509, 0.5672], ["O", "1a", 0.5875, 0, 0.1066], ["O", "1a", 0.8705, 0, 0.6022], ["O", "1b", 0.0953, 0.5, 0.5263], ["O", "1b", 0.3695, 0.5, 0.0246], ["O", "2c", 0.1784, 0.1951, 0.2652], ["O", "2c", 0.2912, 0.1937, 0.761], ["O", "2c", 0.6777, 0.3087, 0.3694], ["O", "2c", 0.7895, 0.3083, 0.8706]], "relaxed_in": "r²SCAN+U (U = 2.5 eV on Fe)", "starting_structure": "a calculated one from the Materials Project"}, "values": {"curie_temperature_K": null, "mean_field_temperature_K": null, "curie_weiss_temperature_K": -492, "model_keeps_the_order": true, "magnon_bandwidth_meV": 91, "mean_spins_with_what_they_induce_μB": {"Gd": 6.99, "Fe1": 4.76, "Fe2": 4.76}, "chief_couplings": [{"pair": "Gd–Fe2", "distance_Å": 3.1, "neighbours": 2, "spins": "half opposed", "J_meV": -4.3}, {"pair": "Gd–Fe2", "distance_Å": 3.71, "neighbours": 2, "spins": "half opposed", "J_meV": -0.12}, {"pair": "Gd–Fe1", "distance_Å": 3.22, "neighbours": 2, "spins": "half opposed", "J_meV": -2.7}, {"pair": "Gd–Fe1", "distance_Å": 3.37, "neighbours": 2, "spins": "half opposed", "J_meV": -1.2}, {"pair": "Fe1–Fe1", "distance_Å": 3.8, "neighbours": 1, "spins": "opposed", "J_meV": -29.9}, {"pair": "Fe1–Fe1", "distance_Å": 3.84, "neighbours": 1, "spins": "opposed", "J_meV": -29.7}, {"pair": "Fe2–Fe2", "distance_Å": 3.81, "neighbours": 1, "spins": "opposed", "J_meV": -29.9}, {"pair": "Fe2–Fe2", "distance_Å": 3.83, "neighbours": 1, "spins": "opposed", "J_meV": -28.4}, {"pair": "Fe1–Fe2", "distance_Å": 3.86, "neighbours": 4, "spins": "opposed", "J_meV": -32.8}]}, "ground_state": {"method": "r²SCAN+U", "program": "dft", "energy_above_hull_meV_per_atom": 1, "magnetic_order": "ferrimagnetic", "kind_of_order_is_decided_in_this_method": false}, "notes_on_the_results": {"notes": ["In this calculation it is an insulator.", "All of one atom's couplings add up to: Gd +0.34, Fe1 +201, Fe2 +200 meV. In such a sum each counts as positive where it favours this order. The model fades them out between 7 and 14 Å, and each sum is of the faded ones, though the chief couplings are given whole. In the model, parallel spins lie 157 meV per spin above this order, with the structure held.", "This order isn't quite stable in the model, but cooling it in UppASD finds nothing that is lower by a thousandth of its energy.", "In a classical Monte Carlo (UppASD) it orders at 576 K, against 777 K in mean field. In a ferrimagnet the Curie–Weiss temperature describes only the susceptibility far above the transition, and says little about the transition itself. But the spins that order there have next to no net moment, which lies on others that would order lower, so that is no Curie temperature.", "The magnons are from linear spin-wave theory without anisotropy, and some spins twist almost freely, at least in one direction, so no stiffness is given for the long waves.", "The response is on a k-mesh of 80 points, with a smearing of 0.05 eV.", "With the same couplings, quantum spins that all had one S would have mean-field and Curie–Weiss temperatures (S + 1)/S times as large as these classical ones. But the model's moments differ in size, and if the real spins do too, no such factor holds.", "For Cr, Mn, Fe and Ni, r²SCAN's couplings are usually too strong (judging by Alaei et al., arXiv:2504.15764). Classical spins order too low, which partly hides that in the temperature.", "The remaining notes are on the crystal's structure and ground state.", "The magnetic order is undecided, since most of the net moment is that of Gd spins, alone or in chains or layers, on which the other spins' couplings largely cancel, and no order was obtained that differs only in that these alternate."]}, "run_times": {"this_property": ["r²SCAN single point (20 atoms, 64 k-points, spin-polarised, light settings): 24 s on 16 vCPUs (Intel Xeon).", "r²SCAN single point with exchange couplings (20 atoms, 80 k-points, spin-polarised): 13 min on 8 vCPUs (Intel Xeon).", "UppASD, classical Heisenberg Monte Carlo temperature scan with the model's ground state and spin waves (5 spins and 619 couplings per cell, supercells of some thousands of spins): 5.0 min on 2 vCPUs (Intel Xeon).", "Together these used 1.9 vCPU-hours."]}}